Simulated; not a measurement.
{"formula": "Ba3V2O8", "space_group": "R-3m", "property": "the optical frequencies, with the atoms that move in each", "method": {"name": "lattice dynamics at Γ, starting from the crystal as relaxed in vdW-DF-cx", "program": "VASP 6.6.1", "run_in": "vdW-DF-cx", "as_run": ["VASP calculated the vibrations at Γ from displacements in vdW-DF-cx, for the relaxed crystal."], "in_general": "The harmonic frequencies at the zone centre of the primitive cell are calculated in the ground state's own method and magnetic order, for a metal or an insulator. They leave out the longitudinal shift, anharmonicity and the rest of the zone, so they can't show that a crystal is stable. Against 15 or more crystals' measurements, r²SCAN's and HSE06's highest frequency was typically 2 or 3% off, more if soft. Our DFT code gives the force constants, or VASP the forces on displaced atoms, from which our own scripts take them. The scripts impose the crystal's symmetry and the acoustic sum rule, and find the modes."}, "notes": ["VASP calculated the vibrations at Γ from displacements in vdW-DF-cx, for the relaxed crystal."], "structure": {"cell": {"a": 5.74, "c": 21.262}, "sites": [["Ba", "3a", 0, 0, 0], ["Ba", "6c", 0, 0, 0.2051], ["V", "6c", 0, 0, 0.4073], ["O", "6c", 0, 0, 0.3271], ["O", "18h", 0.1627, 0.8373, 0.5653]], "relaxed_in": "vdW-DF-cx", "starting_structure": "a measured one from the Crystallography Open Database"}, "values": {"lowest_optical_vibration_at_Γ_in_cm⁻¹": 36, "highest_vibration_at_Γ_without_the_longitudinal_shift_in_cm⁻¹": 854}, "notes_on_the_results": {"notes": ["Optical vibrations at Γ in cm⁻¹, each with the element that has the largest share of its kinetic energy: 36 (×2, 64% Ba), 98 (100% O), 103 (×2, 96% Ba), 105 (×2, 53% Ba), 108 (91% Ba), 120 (100% O), 130 (×2, 58% O), 136 (99% Ba), 165 (×2, 76% O), 167 (36% Ba), 167 (×2, 98% O), 183 (50% V), 321 (×2, 100% O), 336 (×2, 86% O), 348 (×2, 85% O), 366 (79% O), 368 (×2, 78% O), 408 (91% O), 786 (×2, 65% O), 790 (×2, 64% O), 813 (74% O), 834 (66% O), 845 (99% O), 854 (94% O). In a polar crystal these are the transverse frequencies.", "Each element's frequency in cm⁻¹, if one of its atoms moved in every primitive cell, all in step, with the other atoms held, as a root mean square over sites and directions: Ba 101, V 510 and O 465. The root mean square of all the frequencies at Γ, with the three acoustic ones as zero, is 419 cm⁻¹."]}, "run_times": {"this_calculation": ["VASP, vdW-DF-cx forces in one displaced cell for Γ phonons, 11 runs (13 atoms, 4×4×4 k-mesh): 2.6 to 6.5 min each on 16 vCPUs, summing to 41 min."]}}